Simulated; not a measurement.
{"formula": "Cu2AlBS4", "space_group": "I-4", "property": "piezoelectric response", "method": {"name": "r²SCAN, from the Berry phases and stresses of strained cells, the Born charges and the vibrations at Γ, at 0 K", "program": "dft", "known_error": "In our tests of r²SCAN on three crystals like wurtzite, d₃₃ was 2 to 20% from the measured one, and a soft crystal's coefficients, or those whose electrons' and atoms' parts largely cancel, can be much further off."}, "notes": ["The coefficients are the independent ones of one domain, in Voigt's notation, with x along a and y in the plane of a and b. e is for a held strain, and d for a free crystal.", "The remaining notes are on the crystal's structure and ground state.", "r²SCAN puts Cu's and Ag's filled d levels too high, so such a compound's gap is typically 0.6 to 1.1 eV too narrow, and can close."], "structure": {"cell": {"a": 5.122, "c": 9.85}, "sites": [["Cu", "2a", 0, 0, 0], ["Cu", "2c", 0, 0.5, 0.25], ["Al", "2b", 0, 0, 0.5], ["B", "2d", 0, 0.5, 0.75], ["S", "8g", 0.2192, 0.2794, 0.6362]], "relaxed_in": "r²SCAN", "starting_structure": "a calculated one, made by putting other elements into a structure from the Materials Project or the Crystallography Open Database and relaxing it with the learned potential PET-OMat"}, "values": {"largest_longitudinal_e_C_per_m2": 0.16, "largest_longitudinal_d_pC_per_N": 1.6, "largest_shear_d_pC_per_N": 4.2, "size_of_hydrostatic_d_pC_per_N": 0.0, "largest_longitudinal_g_mV_m_per_N": 21.3, "largest_thickness_coupling_k2_percent": 0.2, "largest_shear_thickness_coupling_k2_percent": 0.5, "largest_clamped_film_e31f_C_per_m2": 0.22, "largest_harvesting_figure_GPa": 0.6, "e_C_per_m2": {"e14": 0.11, "e15": -0.12, "e31": -0.14, "e36": -0.02}, "d_pC_per_N": {"d14": 1.7, "d15": -1.8, "d31": -2.1, "d36": -0.3}, "elastic_constants_GPa": {"C11": 144, "C12": 77.0, "C13": 83.8, "C33": 155, "C44": 64.8, "C66": 67.2, "C16": 0.4}}, "ground_state": {"method": "r²SCAN", "program": "dft", "energy_above_hull_meV_per_atom": 12, "magnetic_order": "none"}, "notes_on_the_results": {"notes": ["The longitudinal e is largest in size along (x, y, z) = (0.20, 0.79, 0.58), at +0.16 C/m². Of that, −0.31 comes from the electrons with the atoms held, and +0.47 from the atoms' shifts.", "A plate's most nearly longitudinal thickness vibration has a coupling k² of up to 0.2%, with the plate's normal along (x, y, z) = (0.18, 0.83, 0.53). Along it, the static permittivity with the cell held is 8.5, and the stiffness against stretching is 176 GPa. A shear thickness vibration's k² is up to 0.5%, with the normal along (x, y, z) = (0.37, 0.93, 0.00). Its motion is along (x, y, z) = (0.00, 0.00, 1.00), with an e of 0.16 C/m² in size and a stiffness at zero field of 64.8 GPa. The static permittivity along that normal is 8.5.", "In a film that its substrate holds in the plane, the transverse coefficient e₃₁,f, which is the charge on its faces for a stretch in the plane, is up to 0.22 C/m² in size, with the film's normal along (x, y, z) = (0.85, 0.00, 0.53). With that normal, e₃₁,f is +0.22 C/m² for a stretch along (x, y, z) = (−0.35, 0.75, 0.56), against +0.04 for one across that. Of the +0.22, −0.24 comes from the electrons with the atoms held, and +0.46 from the atoms' shifts. The harvesting figure e₃₁,f²/ε is up to 0.6 GPa, with the normal along (x, y, z) = (0.85, 0.00, 0.53), where the film's relative permittivity is 8.6.", "In size, the largest longitudinal d is 1.6 pC/N, along (x, y, z) = (0.16, 0.80, 0.58). The largest voltage coefficient g of a plate with electrodes on its faces, which is d over the free crystal's permittivity, both along its normal, is 21.3 mV m/N, along (x, y, z) = (0.16, 0.80, 0.58). The largest shear coefficient of any cut is 4.2 pC/N in size, with the field along c, and the shear in the plane normal to the field. The crystal isn't polar, so an equal pressure on all sides gives no polarisation."]}, "run_times": {"this_property": ["r²SCAN DFPT Γ-point phonons, permittivity and Born charges with their ground state (8 atoms, 128 k-points, 128-point k-mesh for the density and further k-points of its own for the field's response): 17 s on 16 vCPUs (AMD EPYC).", "r²SCAN single point with Berry-phase polarisation, 5 runs (8 atoms, 5×5×5 k-mesh): 20 to 38 s each on 4 vCPUs, summing to 2.3 min.", "Together these used 14 vCPU-minutes."]}}